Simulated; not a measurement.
{"formula": "RbMgSnTe3", "space_group": "P2_1/m", "property": "electric field gradients and quadrupole couplings", "method": {"name": "r²SCAN+rVV10", "program": "dft", "known_error": "In our tests on 74 crystals, 83 quadrupole couplings of various elements lay typically 10% from the measured ones, and within 25% four times in five, though small ones can be far off."}, "notes": ["The gradients are for atoms at rest. Vzz is the tensor's principal value of largest size. A coupling is the size of eQVzz/h, for the isotope's tabulated quadrupole moment Q (Stone, IAEA, INDC(NDS)-0833, 2021). A site's number counts its element's sites in the structure's order.", "Spin–orbit coupling is left out, which can move the gradients at and beside Sn and Te. In our tests it moved some heavy elements' by next to nothing, and Bi's in Bi₂Se₃ by over half."], "caution": "Some of these results are doubtful; see the notes after them.", "structure": {"cell": {"a": 9.988, "b": 4.32, "c": 10.675, "beta": 108.08}, "sites": [["Rb", "2e", 0.214, 0.25, 0.2517], ["Mg", "2e", 0.084, 0.25, 0.6158], ["Sn", "2e", 0.6663, 0.25, 0.1144], ["Te", "2e", 0.1169, 0.25, 0.8854], ["Te", "2e", 0.5251, 0.25, 0.8312], ["Te", "2e", 0.7927, 0.25, 0.4688]], "relaxed_in": "r²SCAN+rVV10", "starting_structure": "a calculated one from the Alexandria database"}, "values": {"sites": {"Rb": {"Vzz_1e21_V_per_m2": -2.17, "asymmetry": 0.73, "isotope": "87Rb", "quadrupole_coupling_size_MHz": 7.0, "highest_NQR_line_MHz": 3.8}, "Mg": {"Vzz_1e21_V_per_m2": -0.35, "asymmetry": 0.94, "Vzz_axis": "at 55° to its shortest bond (to Te)", "isotope": "25Mg", "quadrupole_coupling_size_MHz": 1.7, "highest_NQR_line_MHz": 0.453}, "Sn": {"Vzz_1e21_V_per_m2": 1.28, "asymmetry": 0.19}, "Te1": {"Vzz_1e21_V_per_m2": -21.3, "asymmetry": 0.04}, "Te2": {"Vzz_1e21_V_per_m2": 6.25, "asymmetry": 0.23}, "Te3": {"Vzz_1e21_V_per_m2": -4.46, "asymmetry": 0.93}}}, "ground_state": {"method": "r²SCAN+rVV10", "program": "dft", "energy_above_hull_meV_per_atom": 81, "magnetic_order": "none"}, "notes_on_the_results": {"notes": ["At Rb, Sn, Te1, Te2 and Te3, a coarser mesh of k-points may change the gradient by up to a quarter, or by 0.04 × 10²¹ V/m² where it is small.", "Where the asymmetry is near 1, Vzz's sign and axis say little."]}, "run_times": {"this_property": ["r²SCAN+rVV10 single point with electric field gradients, 2 runs (12 atoms): 19 s (216 k-points) and 31 s (432 k-points) on 16 vCPUs (Intel Xeon)."]}}